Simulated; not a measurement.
{"formula": "Tl3VS4", "space_group": "I-43m", "property": "the band gap as a Kohn–Sham gap plus an explicit derivative discontinuity", "method": {"name": "the GLLB-SC potential, starting from the crystal as relaxed in r²SCAN+rVV10", "program": "GPAW 26.7.0", "run_in": "GLLB-SC", "in_general": "Kuisma and colleagues' potential (2010) models exact exchange, and jumps when an electron is added. It runs self-consistently on the ground state's structure, in any antiferromagnetic order, without spin–orbit coupling. Against measured gaps (Tran and Blaha's list, 2017), at measured cells, ours err by 0.35 eV without bias for 29 common s–p semiconductors. They average 0.8 eV too high for 19 wide-gap insulators, and 0.9 too low for four copper(I) compounds. GPAW gives the levels and the discontinuity, and our own scripts find the band edges. Any check in JDFTx uses pseudopotentials from an atomic solver of our own, since it can't read GPAW's files."}, "values": {"band_gap_in_GLLB-SC_in_eV": 2.91, "excess_of_the_least_direct_gap_over_the_band_gap_in_GLLB-SC_in_eV": 0}, "structure": {"cell": {"a": 7.503}, "sites": [["Tl", "6b", 0, 0.5, 0.5], ["V", "2a", 0, 0, 0], ["S", "8c", 0.1657, 0.1657, 0.1657]], "relaxed_in": "r²SCAN+rVV10", "starting_structure": "a measured one from the Crystallography Open Database"}, "notes_on_the_results": {"notes": ["Band gap in GLLB-SC, by GPAW, on the structure that r²SCAN+rVV10 gave: 2.91 eV, direct, at N.", "The Kohn–Sham levels lie 2.11 eV apart, and the derivative discontinuity raises the empty ones by 0.79 eV.", "Band gap in r²SCAN+rVV10 itself, by our DFT code in the ground state: 2.11 eV, direct, at N."]}, "run_times": {"this_calculation": ["GPAW, GLLB-SC ground state and band-edge search (8 atoms, 4×4×4 k-mesh): 2.4 min on 16 vCPUs (Intel Xeon)."]}}